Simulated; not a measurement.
{"formula": "NbS2", "space_group": "R3m", "property": "Bader charges", "method": {"name": "r²SCAN+rVV10, with Bader's analysis of the density", "program": "our DFT code", "known_error": "In our tests on over 100 crystals, our DFT code's and VASP's mean charges of an element differed by 0.01 e in the median, and by about 0.3 e at most, in perchlorates, where our DFT code's match a calculation with all the electrons."}, "notes": ["A Bader charge is not an oxidation state: in a salt it's usually smaller, and in an alloy it also counts how the atoms share the space.", "Our own script averages the atoms' charges, and gives any maximum of the density on a bond between two like atoms of a non-metal or metalloid to those atoms.", "The remaining notes are on the crystal's structure and ground state.", "r²SCAN+rVV10 can choose the wrong magnetic order, or give one to a crystal that really has none."], "caution": "The crystal's structure or ground state is in some doubt; see the notes after the results.", "structure": {"cell": {"a": 3.34, "c": 18.385}, "sites": [["Nb", "3a", 0, 0, 0], ["S", "3a", 0, 0, 0.2487], ["S", "3a", 0, 0, 0.4183]], "relaxed_in": "r²SCAN+rVV10", "starting_structure": "a calculated one from the Alexandria database"}, "values": {"mean_charges_e": {"Nb": 1.74, "S": -0.87}, "mean_basin_volumes_Å3": {"Nb": 12.6, "S": 23.3}}, "ground_state": {"method": "r²SCAN+rVV10", "program": "our DFT code", "energy_above_hull_meV_per_atom": 0, "magnetic_order": "antiferromagnetic"}, "notes_on_the_results": {"notes": ["The remaining notes are on the crystal's structure and ground state.", "The crystal's relaxation began in space group Fmm2 with 3 atoms in the primitive cell, and didn't keep that symmetry, though it ended within 0.03 Å of some that it had lacked.", "Calculated moments can open a gap as narrow as this crystal's in one that is really a metal, as r²SCAN's do in TaSe₂, though a real gap may also be wider."]}, "run_times": {"this_property": ["Our DFT code, r²SCAN+rVV10 single point with Bader charges (12 atoms, 960 k-points, spin-polarised): 5.5 min on 16 vCPUs (AMD EPYC)."]}}